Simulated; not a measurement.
{"formula": "ZnSb2O3Cl2", "space_group": "Pnma", "property": "electronic permittivity and Born charges", "method": {"name": "HSE06 perturbation theory, with the ions held, on the structure from r²SCAN+rVV10", "program": "dft", "known_error": "In our tests of HSE06 on 19 crystals without moments, the electronic permittivity was typically 2% from the measured one, and at worst 35% too low."}, "notes": ["The indices and the reflectance, at normal incidence, hold well below the gap and above the vibrations, and the polarisability is by Clausius and Mossotti's relation. A single permittivity is a mean over directions, and the single index and the reflectance follow from the mean electronic permittivity. The principal indices are listed lowest first, and the birefringence is their spread.", "Tensors have x along a and y in the plane of a and b, and a Born tensor is that of the atom at its site's listed position, with a row for each direction of the field. An element's sites are numbered in the structure's order.", "The structure's stability wasn't tested in HSE06.", "The values leave out spin–orbit coupling.", "The remaining notes are on the crystal's structure and ground state.", "The gap in r²SCAN+rVV10 is typically 20 to 30% too narrow, by our tests."], "structure": {"cell": {"a": 16.98, "b": 5.546, "c": 6.44}, "sites": [["Zn", "4c", 0.0902, 0.25, 0.0206], ["Sb", "4c", 0.2428, 0.25, 0.7542], ["Sb", "4c", 0.3854, 0.25, 0.1807], ["O", "4c", 0.2836, 0.25, 0.0373], ["O", "8d", 0.1591, 0.0167, 0.8542], ["Cl", "4c", 0.1222, 0.25, 0.3584], ["Cl", "4c", 0.4713, 0.25, 0.6328]], "relaxed_in": "r²SCAN+rVV10", "starting_structure": "a measured one from the Crystallography Open Database"}, "values": {"electronic_permittivity": 3.84, "refractive_index": 1.96, "principal_refractive_indices": [1.925, 1.974, 1.977], "birefringence": 0.052, "reflectance_below_the_gap": 0.105, "electronic_polarisability_Å3_per_formula_unit": 17.6, "electronic_permittivity_tensor": [[3.71, 0, 0], [0, 3.91, 0], [0, 0, 3.9]], "born_charges_e": [{"site": "Zn", "mean": 2.33, "tensor": [[2.48, 0, 0.05], [0, 2.1, 0], [-0.14, 0, 2.41]]}, {"site": "Sb1", "mean": 3.48, "tensor": [[3.2, 0, 0.58], [0, 3.6, 0], [0.64, 0, 3.63]]}, {"site": "Sb2", "mean": 3.54, "tensor": [[3.14, 0, 0.31], [0, 4.09, 0], [0.67, 0, 3.38]]}, {"site": "O1", "mean": -2.23, "tensor": [[-2.21, 0, -1.53], [0, -1.45, 0], [-1.65, 0, -3.03]]}, {"site": "O2", "mean": -2.2, "tensor": [[-2.0, -0.56, 0.31], [-1.35, -2.94, -0.45], [-0.16, -0.69, -1.64]]}, {"site": "Cl1", "mean": -1.38, "tensor": [[-1.03, 0, -0.41], [0, -1.24, 0], [-0.37, 0, -1.86]]}, {"site": "Cl2", "mean": -1.35, "tensor": [[-1.59, 0, -0.04], [0, -1.22, 0], [0.02, 0, -1.25]]}]}, "ground_state": {"method": "r²SCAN+rVV10", "program": "dft", "energy_above_hull_meV_per_atom": 0, "magnetic_order": "none"}, "notes_on_the_results": {"notes": ["Light that passes straight through the layers has indices of 1.974 and 1.977, which differ by 0.003."]}, "run_times": {"this_property": ["HSE06 single point (32 atoms, 9 k-points): 42 s on 16 vCPUs (Intel Xeon).", "HSE06 DFPT permittivity and Born charges with their ground state (32 atoms, 9 k-points, further k-points of its own for the field's response): 4.7 min on 32 vCPUs (Intel Xeon).", "Together these used 2.7 vCPU-hours."]}}